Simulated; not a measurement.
{"formula": "Sc2NbN3", "space_group": "Pnma", "property": "band gap", "method": {"name": "HSE06, without phonons or spin–orbit coupling", "program": "dft", "known_error": "In our tests HSE06 closed several narrow gaps, of up to 0.3 eV, and an optical one of 0.75 eV. A zero can also be false where the real crystal has a lower symmetry."}, "notes": ["The calculation keeps the crystal's symmetry, so it could miss a gap that needs orbitals or charges to order, or atoms to pair."], "values": {"band_gap_eV": 0.0}, "structure": {"cell": {"a": 6.283, "b": 4.44, "c": 9.443}, "sites": [["Sc", "4c", 0.1228, 0.25, 0.2483], ["Sc", "4c", 0.1259, 0.25, 0.917], ["Nb", "4c", 0.1245, 0.25, 0.587], ["N", "4c", 0.3703, 0.25, 0.418], ["N", "4c", 0.3741, 0.25, 0.7499], ["N", "4c", 0.3766, 0.25, 0.0836]], "relaxed_in": "r²SCAN", "starting_structure": "a calculated one from the Alexandria database"}, "ground_state": {"method": "r²SCAN", "program": "dft", "energy_above_hull_meV_per_atom": 85, "band_gap_eV": 0.0, "magnetic_order": "none"}, "run_times": {"this_property": ["HSE06 single point with band energies (24 atoms, 72 k-points, bands at 7 k-points): 56 s on 16 vCPUs (AMD EPYC).", "HSE06 single point (24 atoms, 72 k-points): 44 s on 16 vCPUs (AMD EPYC).", "Together these used 27 vCPU-minutes."]}}